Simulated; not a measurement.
{"formula": "ZrSn3F10", "space_group": "Cmcm", "property": "refractive index and optical absorption", "method": {"name": "r²SCAN by independent particles, moved to HSE06's gap, without excitons, local fields, phonons or spin–orbit coupling", "program": "dft", "known_error": "In our tests on 54 crystals with direct gaps over 1.2 eV, it missed the refractive index measured below the gap by 3% on average, while Abbe numbers were about a quarter too high, and absorption near the edge was often only half the measured."}, "notes": ["Local fields would lower the index and the absorption most for light polarised perpendicular to its chains.", "The onsets rest on HSE06's gap, which is too narrow in such halides, and leave out excitons, which lower a real edge and so take back part of that error. In our tests on five, that gap lay from 1.5 eV under the measured edge of absorption to 0.3 above it.", "Coordinates of k are in the reciprocal axes of the conventional cell.", "The remaining notes are on the crystal's structure and ground state.", "The gap of a halide in r²SCAN is typically 25 to 35% too narrow, by our tests."], "values": {"refractive_index_at_long_wavelengths": 1.79, "electronic_permittivity": 3.21, "refractive_index_at_589_nm": 1.83, "refractive_index_at_589_nm_by_polarisation": {"along a": 1.81, "along b": 1.81, "along c": 1.86}, "birefringence_at_long_wavelengths": 0.054, "birefringence_at_589_nm": 0.056, "abbe_number": 30, "onset_of_direct_absorption_at_1_per_μm_eV": 5.41, "onset_above_band_gap_eV": 0.28, "onset_of_direct_absorption_at_10_per_μm_eV": 5.61, "direct_absorption_at_589_nm_per_μm": 0, "efficiency_of_an_ideal_solar_cell_0.5_μm_thick_by_direct_absorption_percent": 0.0}, "structure": {"cell": {"a": 11.414, "b": 12.506, "c": 5.846}, "sites": [["Zr", "4c", 0, 0.1822, 0.25], ["Sn", "4c", 0, 0.6359, 0.25], ["Sn", "8g", 0.2173, 0.9127, 0.25], ["F", "8e", 0.3292, 0, 0], ["F", "8f", 0, 0.1008, 0.5426], ["F", "8g", 0.1582, 0.0861, 0.25], ["F", "16h", 0.109, 0.2804, 0.0284]], "relaxed_in": "r²SCAN", "starting_structure": "a guess, made by putting other elements into another crystal's structure, and relaxing or resizing it with learned potentials"}, "ground_state": {"method": "r²SCAN", "program": "dft", "energy_above_hull_meV_per_atom": 68, "magnetic_order": "none"}, "notes_on_the_results": {"notes": ["Every transition is moved up by 0.82 eV, which makes the least direct gap 5.15 eV, as in HSE06. The band gap in HSE06 is 5.12 eV, and without phonons nothing is absorbed between the two.", "The transition across r²SCAN's least direct gap, at a point near k = (0, 0.33, 0), is forbidden or nearly so: its Kane energy 2|p|²/m is under 0.01 eV. The first transition at that point whose mean Kane energy is 1 eV or more lies 0.69 eV higher.", "Some polarisation reaches 1 per μm at 5.37 eV, and at 5.52 eV all of them do, a spread of 0.15 eV. By axis, it is first reached at 5.45 eV along a, 5.37 eV along b and 5.52 eV along c.", "Up to 12 eV, the mean ε₂, smoothed by 0.1 eV, has peaks of 5.5 at 5.9 eV, 3.8 at 8.2 eV and 3.8 at 9.1 eV."]}, "run_times": {"this_property": ["HSE06 single point with band energies (28 atoms, 16 k-points, bands at 1 k-point): 20 s on 16 vCPUs (AMD EPYC).", "r²SCAN single point with independent-particle optics (28 atoms, 48 k-points, 12-point k-mesh for the optics, 222 bands, k·p interpolation between the k-points): 84 s on 4 vCPUs (AMD EPYC).", "r²SCAN single point with independent-particle optics (28 atoms, 48 k-points, 1 k-point for the optics, 60 empty bands): 38 s on 4 vCPUs (AMD EPYC).", "Together these used 13 vCPU-minutes."]}}